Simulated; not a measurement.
{"formula": "Au5Si", "space_group": "P1", "property": "optical response and colour of a metal", "method": {"name": "r²SCAN", "program": "dft", "known_error": "In our tests on 21 metals, its reflectance near 633 nm missed the measured one by 4 percentage points in the median, but by 19 to 28 in copper, TiN and AuAl₂, and in an earlier test by 38 in VN."}, "notes": ["The spectrum is that of independent particles, without local fields or spin–orbit coupling. The free electrons' damping isn't calculated, but taken as 0.1 eV. The transitions between bands are smeared by 0.1 eV, and their lifetimes, which would smooth peaks and dips, are left out.", "A reflectance is a flat surface's at normal incidence, and the colour is that of its mirror reflection in daylight. They and ε are means over polarisations. The film is free-standing and has that mean ε, and the sunlight is AM1.5G. The sphere is far smaller than the wavelength, and a value for a range is a mean over photon energy.", "r²SCAN puts the filled d bands of Au too high, so any transitions from them begin too low, in a true metal by some tenths of an eV.", "The lowest plasmon is taken as the first energy at which ε₁ rises through zero with an ε₂ under 2, or under 5 if that zero is sharp."], "values": {"unscreened_plasma_energy_of_free_electrons_eV": 4.63, "least_unscreened_plasma_energy_over_polarisations_eV": 4.01, "polarisation_of_plasmon_and_onset": "in the direction in which the crystal conducts best", "lowest_plasmon_eV": null, "interband_onset_eV": null, "reflectance_percent": {"450 nm": 56, "550 nm": 64, "633 nm": 65, "650 nm": 65}, "permittivity_at_633_nm": {"ε1": -9.3, "ε2": 25}, "interband_ε2": {"0.5 eV": 45, "0.75 eV": 54, "1 eV": 46, "1.25 eV": 39, "1.5 eV": 34, "2 eV": 23, "3 eV": 11, "5 eV": 5.6}, "plasmonic_quality_−ε1/ε2_at_633_nm": 0.38, "colour_CIELAB": {"L*": 84, "a*": -1, "b*": 6, "C*": 6}, "sunlight_absorbed_by_an_opaque_piece_percent": 36, "daylight_through_a_10_nm_film_percent": 22, "width_of_hyperbolic_range_eV": 0.0, "absorption_of_a_small_sphere_in_water_um2_per_um3": {"400 to 700 nm": 17, "700 to 1350 nm": 4.0}, "mean_interband_ε2_from_800_to_2500_nm": 44}, "structure": {"cell": {"a": 4.881, "b": 5.032, "c": 5.466, "alpha": 62.2, "beta": 84.56, "gamma": 70.17}, "sites": [["Au", "1a", 0, 0, 0], ["Au", "1a", 0.0128, 0.6282, 0.5904], ["Au", "1a", 0.3622, 0.2642, 0.1109], ["Au", "1a", 0.5212, 0.104, 0.6558], ["Au", "1a", 0.6447, 0.6161, 0.1954], ["Si", "1a", 0.0335, 0.1393, 0.4956]], "relaxed_in": "r²SCAN", "starting_structure": "a calculated one from the Alexandria database"}, "ground_state": {"method": "r²SCAN", "program": "dft", "energy_above_hull_meV_per_atom": 51, "magnetic_order": "none"}, "notes_on_the_results": {"notes": ["The free electrons' plasma energy is 4.63 eV (5.1 at 30° from c, 4.7 at 34° from a and 4.0 at 7° from b). The plasmon is given for light polarised in the direction in which the crystal conducts best. That polarisation's ε₁ first rises through zero at 9.03 eV, but with an ε₂ of 2.9 that is too damped to count as a plasmon. With such a loss a zero counts only if its width is under a fifth of its energy, and this one's width is more than that energy. That polarisation has no plasmon up to 21 eV.", "Up to 8 eV, the mean ε₂ of the transitions between bands has a local peak of 54 at 0.8 eV. For light polarised in the direction in which the crystal conducts best, the ε₂ of the transitions between bands is already over 1 at 0.3 eV, the lowest energy that is looked at, so no onset is given.", "At 633 nm, depending on the polarisation, the reflectance runs from 63 to 66%, a contrast of 3 points.", "The absorption of a small sphere of it in water has no strong, clear peak between 0.5 and 5 eV, but rises to 79 μm² per μm³ by 5 eV. The sphere's plasmon needs ε₁ near −3.5 and a small ε₂.", "From 0.47 eV to 1.32 eV, ε₁ is negative for one polarisation and positive for another, and that is the widest of several such stretches. But to count as hyperbolic it has to be larger in size than ε₂ in both, and no such range is 0.05 eV wide. Within that stretch it comes nearest at 0.59 eV, where ε is −26 + 53i at 26° from c and 10 + 73i at 17° from b."]}, "run_times": {"this_property": ["r²SCAN single point with independent-particle optics (6 atoms, 576 k-points, 84 bands, k·p interpolation between the k-points): 58 s on 16 vCPUs (AMD EPYC)."]}}